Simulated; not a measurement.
{"formula": "La6PtP2S3", "space_group": "C2/m", "property": "orbital make-up of the electronic states", "method": {"name": "r²SCAN+rVV10, with Löwdin's projections of the states", "program": "our DFT code", "known_error": "In our tests on 61 crystals, our DFT code and VASP agreed within 0.05 eV on a centre and 1 point on a share nine times in ten, but another choice of orbitals often changes a share by 10 to 60% of itself, and typically moves a centre by 0.1 eV, or by 0.3 for an early metal's d and 0.7 for a metal's p."}, "notes": ["Our DFT code projects the states on free atoms' orbitals, made orthogonal by Löwdin's method, and our own script averages over energy, so counts and shares are approximate.", "A shell's centre is the mean energy of the middle 80% of its filled states, over all its element's atoms, and its marks are the means around their 10% and 90% points. Its count includes its share of the bonds, so a formally empty shell has one too.", "Energies are from the Fermi level, and states are counted down to −12 eV, or −17 for La 5d, P 3p and S 3p. A shell may have gaps between its marks, so its centre is a mean and needn't be a level. Weight in a distant band can pull a mark far out, and the centre too.", "Densities of states are of both spins, and are converged to about 5%, except beside narrow peaks and in dips. Those at the Fermi level are averaged over about 0.1 eV, so beside a steep edge they take in its tail.", "The rest of the states lies in shells that aren't named, such as most elements' outer s, or in no orbital, as between the atoms. Most metals' empty p shells aren't projected on, so their neighbours' counts and shares take in part of that weight.", "The d shell of La is wide enough to take in part of the neighbours' states, so its weight in the filled states and at the Fermi level can be too high.", "The f shell of La is empty in the free atom, so its count is mixed in from other states, and its weight in the filled states and at the Fermi level depends much on the projection.", "These states are calculated without spin–orbit coupling, which would split Pt 5d."], "caution": "The crystal's structure or ground state is in some doubt; see the notes after the results.", "values": {"filled_shells": {"La 5d": {"electrons_per_atom": 2.0, "centre_eV": null, "lower_mark_eV": null, "upper_mark_eV": -0.3}, "La 4f": {"electrons_per_atom": 0.2, "centre_eV": -2.65, "lower_mark_eV": -4.5, "upper_mark_eV": -0.3}, "Pt 5d": {"electrons_per_atom": 8.9, "centre_eV": -3.62, "lower_mark_eV": -4.2, "upper_mark_eV": -3.2}, "P 3p": {"electrons_per_atom": 3.8, "centre_eV": -2.47, "lower_mark_eV": -3.3, "upper_mark_eV": -2.2}, "S 3p": {"electrons_per_atom": 4.5, "centre_eV": -4.32, "lower_mark_eV": -4.9, "upper_mark_eV": -3.2}}, "states_at_the_fermi_level_per_eV_per_atom": 0.56, "mean_states_per_eV_per_atom_in_ranges_from_the_fermi_level": {"−1.5 to 0 eV": 0.22, "−0.3 to 0 eV": 0.5, "0 to 0.3 eV": 0.55, "0 to 1.5 eV": 0.71}, "shares_at_the_fermi_level_percent": {"La 5d": 74, "La 4f": 8, "S 3p": 3, "P 3p": 2, "Pt 5d": 1, "the rest": 12}, "states_at_the_fermi_level_per_eV_per_atom_of_its_element": {"La 5d": 0.83, "La 4f": 0.09, "Pt 5d": 0.1, "P 3p": 0.08, "S 3p": 0.062}}, "structure": {"cell": {"a": 18.403, "b": 4.186, "c": 8.48, "beta": 103.15}, "sites": [["La", "4i", 0.1679, 0, 0.0884], ["La", "4i", 0.1681, 0, 0.5807], ["La", "4i", 0.499, 0, 0.7513], ["Pt", "2a", 0, 0, 0], ["P", "4i", 0.3335, 0, 0.6659], ["S", "2c", 0, 0, 0.5], ["S", "4i", 0.3323, 0, 0.1663]], "relaxed_in": "r²SCAN+rVV10", "starting_structure": "a calculated one from the Alexandria database"}, "ground_state": {"method": "r²SCAN+rVV10", "program": "our DFT code", "energy_above_hull_meV_per_atom": 51, "magnetic_order": "ferromagnetic", "kind_of_order_is_decided_in_this_method": false}, "notes_on_the_results": {"notes": ["Part of La 5d lies far down, among the s bands, which pull its lower mark down to −7.9 eV, and can pull its centre too, which comes out at −2.97 eV, so neither is given as a value.", "Within 1.5 eV of the Fermi level the density of states, per eV and atom and averaged over about 0.1 eV, is highest (1.10) at the upper end of that range. Unaveraged, it is under 0.002, as in a gap or a very light band, from about −1.87 to −0.97 eV.", "The remaining notes are on the crystal's structure and ground state.", "The magnetic order is undecided, since a rougher run with opposed spins, which are slight within the atomic spheres, ended near or below parallel spins and wasn't followed up. DFT often gives a metal weak moments that the real one lacks, so this one's may not be real.", "The moments vanish in a run with spin–orbit coupling, so the magnetic order that is given may exist only without it."]}, "run_times": {"this_property": ["Our DFT code, r²SCAN+rVV10 single point with density of states, 2 runs (12 atoms, 2,048-point k-mesh for the density of states, spin-polarised): 6.2 min (1,183 k-points) and 8.8 min (405 k-points) on 16 vCPUs (AMD EPYC)."]}}